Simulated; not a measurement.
{"series": "Core levels after a step on several surfaces: first Ti(NMe₂)₄ dissociates at its bond to NMe₂; and in this step the fragment gives NMe₂ to the face", "what_changes": "the surface", "about": "These values are gathered from the members' own records, and the series may have further members that aren't given here. A pair of members is compared in the methods that have both. The methods disagree on it if two put it in opposite orders, each by more than any stated margin, and it's otherwise too close to tell if one is within that margin. Signs are counted likewise. A percentage is null where the mean size is within the margin. Agreement between methods doesn't show that they're right.", "quantities": [{"quantity": "Ti 2p3/2 binding energy from the Fermi level, in eV", "methods_and_checks": ["Plane-wave PAW DFT in VASP 6.6.1, as the difference of total energies with and without a core hole, corrected on a surface for the hole's periodic images. Each functional takes the same structure, which r²SCAN+rVV10 in our DFT code relaxed, mostly from a learned potential's proposal. Each element's binding energies are tied to one measured line, so the functionals' agreement on their size shows little, and it's their changes between members that test them. The runs have a frozen core, and on our test molecules r²SCAN's 2p shifts of Al, Si, P and S were on average 6 to 7% larger than all-electron PySCF's, by up to 0.6 eV, and some metals' were off by as large a share or more. A small shift whose initial- and final-state parts nearly cancel can be off by a larger one. A member with unlike atoms of an element gives the sort that its note names. Unless the quantity names an element, that atom can be of another element from one member to the next, as the one that binds comes first. Outside metals each face has its own zero, its vacuum level, so a change of binding energy between faces includes that of their potentials, and spectra wouldn't show it as it stands. Members can differ in their site and coverage, and their own records have the known errors."], "members": [{"member": "bare Cu(111)", "note": "2p3/2 of Ti in C4H12N2Ti, bonded to 2 N, and to 4 Cu of the surface; its own record has a doubt; its sort is unchecked against measurements. The runs have no spin, and for such a Ti cases with and without spin compare poorly.", "RPBE": 454.74, "PBEsol": 454.72}, {"member": "bare Ir(111)", "note": "2p3/2 of Ti in C4H12N2Ti, bonded to 2 N, and to 3 Ir of the surface; its own record has a doubt; its sort is unchecked against measurements. The runs have no spin, and for such a Ti cases with and without spin compare poorly.", "RPBE": 454.54, "PBEsol": 454.51}, {"member": "bare Mo(110)", "note": "2p3/2 of Ti in C4H12N2Ti, bonded to 2 N, and to 2 Mo of the surface; its own record has a doubt; its sort is unchecked against measurements. The runs are spin-polarised, and for such a Ti cases with and without spin compare poorly.", "r²SCAN": 453.76, "RPBE": 453.97, "PBEsol": 454.01}, {"member": "bare Ru(0001)", "note": "2p3/2 of Ti in C4H12N2Ti, bonded to 2 N, and to 4 Ru of the surface; its own record has a doubt; its sort is unchecked against measurements. The runs have no spin, and for such a Ti cases with and without spin compare poorly.", "RPBE": 454.22, "PBEsol": 454.2}, {"member": "bare W(110)", "note": "2p3/2 of Ti in C4H12N2Ti, bonded to 2 N, and to 3 W of the surface; its own record has a doubt; its sort is unchecked against measurements. The runs have no spin, and for such a Ti cases with and without spin compare poorly.", "RPBE": 454.04, "PBEsol": 454.03}]}, {"quantity": "N 1s binding energy from the Fermi level, in eV", "methods_and_checks": ["Plane-wave PAW DFT in VASP 6.6.1, as the difference of total energies with and without a core hole, corrected on a surface for the hole's periodic images. Each functional takes the same structure, which r²SCAN+rVV10 in our DFT code relaxed, mostly from a learned potential's proposal. Each element's binding energies are tied to one measured line, so the functionals' agreement on their size shows little, and it's their changes between members that test them. The runs have a frozen core, and on our test molecules r²SCAN's 2p shifts of Al, Si, P and S were on average 6 to 7% larger than all-electron PySCF's, by up to 0.6 eV, and some metals' were off by as large a share or more. A small shift whose initial- and final-state parts nearly cancel can be off by a larger one. A member with unlike atoms of an element gives the sort that its note names. Unless the quantity names an element, that atom can be of another element from one member to the next, as the one that binds comes first. Outside metals each face has its own zero, its vacuum level, so a change of binding energy between faces includes that of their potentials, and spectra wouldn't show it as it stands. Members can differ in their site and coverage, and their own records have the known errors."], "members": [{"member": "bare Cu(111)", "note": "1s of N in C2H6N, bonded to 2 C, and to 2 Cu of the surface; its sort is unchecked against measurements", "r²SCAN": 397.74, "RPBE": 397.8, "PBEsol": 397.96}, {"member": "bare Ir(111)", "note": "1s of N in C2H6N, bonded to 2 C, and to 2 Ir of the surface; its own record has a doubt; its sort is unchecked against measurements", "r²SCAN": 398.68, "RPBE": 398.76, "PBEsol": 398.94}, {"member": "bare Mo(110)", "note": "1s of N in C2H6N, bonded to 2 C, and to 2 Mo of the surface; its own record has a doubt; its sort is unchecked against measurements", "r²SCAN": 398.43, "RPBE": 398.48, "PBEsol": 398.64}, {"member": "bare Ru(0001)", "note": "1s of N in C2H6N, bonded to 2 C, and to 2 Ru of the surface; its sort is unchecked against measurements", "r²SCAN": 398.49, "RPBE": 398.55, "PBEsol": 398.72}, {"member": "bare W(110)", "note": "1s of N in C2H6N, bonded to 2 C, and to 2 W of the surface; its sort is unchecked against measurements", "r²SCAN": 398.55, "RPBE": 398.62, "PBEsol": 398.78}], "agreement": {"margin": 0.1, "all methods": {"on_each_member's_sign": {"agree": 5, "disagree": 0}, "on_each_pair's_order": {"agree": 8, "disagree": 0, "too_close_to_tell": 2}}, "RPBE against r²SCAN": {"on_each_member's_sign": {"agree": 5, "disagree": 0}, "on_each_pair's_order": {"agree": 8, "disagree": 0, "too_close_to_tell": 2}, "mean_difference": 0.064, "mean_absolute_difference_as_percent_of_the_mean_size": 0.0, "mean_absolute_difference_in_changes_between_members_as_percent_of_their_mean_size": 3.5}, "PBEsol against r²SCAN": {"on_each_member's_sign": {"agree": 5, "disagree": 0}, "on_each_pair's_order": {"agree": 8, "disagree": 0, "too_close_to_tell": 2}, "mean_difference": 0.23, "mean_absolute_difference_as_percent_of_the_mean_size": 0.1, "mean_absolute_difference_in_changes_between_members_as_percent_of_their_mean_size": 5.5}}}, {"quantity": "C 1s binding energy from the Fermi level, in eV", "methods_and_checks": ["Plane-wave PAW DFT in VASP 6.6.1, as the difference of total energies with and without a core hole, corrected on a surface for the hole's periodic images. Each functional takes the same structure, which r²SCAN+rVV10 in our DFT code relaxed, mostly from a learned potential's proposal. Each element's binding energies are tied to one measured line, so the functionals' agreement on their size shows little, and it's their changes between members that test them. The runs have a frozen core, and on our test molecules r²SCAN's 2p shifts of Al, Si, P and S were on average 6 to 7% larger than all-electron PySCF's, by up to 0.6 eV, and some metals' were off by as large a share or more. A small shift whose initial- and final-state parts nearly cancel can be off by a larger one. A member with unlike atoms of an element gives the sort that its note names. Unless the quantity names an element, that atom can be of another element from one member to the next, as the one that binds comes first. Outside metals each face has its own zero, its vacuum level, so a change of binding energy between faces includes that of their potentials, and spectra wouldn't show it as it stands. Members can differ in their site and coverage, and their own records have the known errors."], "members": [{"member": "bare Cu(111)", "note": "1s of C in C2H6N, bonded to 3 H and N; its sort is unchecked against measurements", "r²SCAN": 285.18, "RPBE": 285.16, "PBEsol": 285.13}, {"member": "bare Ir(111)", "note": "1s of C in C2H6N, bonded to 3 H and N; its own record has a doubt; its sort is unchecked against measurements", "r²SCAN": 284.84, "RPBE": 284.86, "PBEsol": 284.85}, {"member": "bare Mo(110)", "note": "1s of C in C2H6N, bonded to 3 H and N; its own record has a doubt; its sort is unchecked against measurements", "r²SCAN": 285.5, "RPBE": 285.45, "PBEsol": 285.41}, {"member": "bare Ru(0001)", "note": "1s of C in C2H6N, bonded to 3 H and N; its sort is unchecked against measurements", "r²SCAN": 285.37, "RPBE": 285.34, "PBEsol": 285.3}, {"member": "bare W(110)", "note": "1s of C in C2H6N, bonded to 3 H and N; its sort is unchecked against measurements", "r²SCAN": 285.38, "RPBE": 285.36, "PBEsol": 285.33}], "agreement": {"margin": 0.1, "all methods": {"on_each_member's_sign": {"agree": 5, "disagree": 0}, "on_each_pair's_order": {"agree": 8, "disagree": 0, "too_close_to_tell": 2}}, "RPBE against r²SCAN": {"on_each_member's_sign": {"agree": 5, "disagree": 0}, "on_each_pair's_order": {"agree": 8, "disagree": 0, "too_close_to_tell": 2}, "mean_difference": -0.02, "mean_absolute_difference_as_percent_of_the_mean_size": 0.0, "mean_absolute_difference_in_changes_between_members_as_percent_of_their_mean_size": 9.9}, "PBEsol against r²SCAN": {"on_each_member's_sign": {"agree": 5, "disagree": 0}, "on_each_pair's_order": {"agree": 8, "disagree": 0, "too_close_to_tell": 2}, "mean_difference": -0.05, "mean_absolute_difference_as_percent_of_the_mean_size": 0.0, "mean_absolute_difference_in_changes_between_members_as_percent_of_their_mean_size": 14.5}}}, {"quantity": "shift from the substrate's own line, of a surface atom that the species has changed, in eV", "methods_and_checks": ["Plane-wave PAW DFT in VASP 6.6.1, as the difference of total energies with and without a core hole, corrected on a surface for the hole's periodic images. Each functional takes the same structure, which r²SCAN+rVV10 in our DFT code relaxed, mostly from a learned potential's proposal. Each element's binding energies are tied to one measured line, so the functionals' agreement on their size shows little, and it's their changes between members that test them. The runs have a frozen core, and on our test molecules r²SCAN's 2p shifts of Al, Si, P and S were on average 6 to 7% larger than all-electron PySCF's, by up to 0.6 eV, and some metals' were off by as large a share or more. A small shift whose initial- and final-state parts nearly cancel can be off by a larger one. A member with unlike atoms of an element gives the sort that its note names. Unless the quantity names an element, that atom can be of another element from one member to the next, as the one that binds comes first. Outside metals each face has its own zero, its vacuum level, so a change of binding energy between faces includes that of their potentials, and spectra wouldn't show it as it stands. Members can differ in their site and coverage, and their own records have the known errors."], "members": [{"member": "bare Cu(111)", "note": "2p3/2 of surface Cu bonded to 9 Cu, and to N of the species; its sort is unchecked against measurements", "r²SCAN": -0.36, "RPBE": -0.34, "PBEsol": -0.34}, {"member": "bare Ir(111)", "note": "4f7/2 of surface Ir bonded to 9 Ir, and to N of the species; its own record has a doubt; its sort is unchecked against measurements", "r²SCAN": -0.1, "RPBE": -0.11, "PBEsol": -0.1}, {"member": "bare Mo(110)", "note": "3d5/2 of surface Mo bonded to 10 Mo, and to N of the species; its own record has a doubt; its sort is unchecked against measurements", "r²SCAN": -0.11, "RPBE": -0.13, "PBEsol": -0.13}, {"member": "bare Ru(0001)", "note": "3d5/2 of surface Ru bonded to 9 Ru, and to N of the species; its sort is unchecked against measurements", "r²SCAN": -0.16, "RPBE": -0.16, "PBEsol": -0.14}, {"member": "bare W(110)", "note": "4f7/2 of surface W bonded to 10 W, and to N of the species; its sort is unchecked against measurements", "r²SCAN": -0.17, "RPBE": -0.16, "PBEsol": -0.16}], "agreement": {"margin": 0.1, "all methods": {"on_each_member's_sign": {"agree": 4, "disagree": 0, "too_close_to_tell": 1}, "on_each_pair's_order": {"agree": 4, "disagree": 0, "too_close_to_tell": 6}}, "RPBE against r²SCAN": {"on_each_member's_sign": {"agree": 4, "disagree": 0, "too_close_to_tell": 1}, "on_each_pair's_order": {"agree": 4, "disagree": 0, "too_close_to_tell": 6}, "mean_difference": 0.0, "mean_absolute_difference_as_percent_of_the_mean_size": 6.7, "mean_absolute_difference_in_changes_between_members_as_percent_of_their_mean_size": 17.2}, "PBEsol against r²SCAN": {"on_each_member's_sign": {"agree": 4, "disagree": 0, "too_close_to_tell": 1}, "on_each_pair's_order": {"agree": 4, "disagree": 0, "too_close_to_tell": 6}, "mean_difference": 0.006, "mean_absolute_difference_as_percent_of_the_mean_size": 7.8, "mean_absolute_difference_in_changes_between_members_as_percent_of_their_mean_size": 17.2}}}]}